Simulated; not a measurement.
{"formula": "LaNi5Sn", "space_group": "P6_3/mmc", "property": "magnetic ground state among collinear orders", "method": {"name": "r²SCAN", "program": "dft", "known_error": "On metals of V to Ni other than oxides and halides in our tests, it told rightly whether a magnet has a net moment or is an antiferromagnet in 82 of 96, made strong magnets' net moments 14% too large on average, and gave moments to 13 of 22 that have no magnetic order. Its competing phases and elements may have used any of our builds. Put on one zero, their energies agreed within 0.13 meV per atom in nine of ten, but about one magnetic run in fifty ended in another state."}, "notes": ["The moments are spins alone, and a site's is that within a sphere whose radius is about 0.4 of its atom's shortest bond.", "A label such as La2 counts that element's sites, in the structure's order.", "The values with spin–orbit coupling rest on a further run, with no atom moved and the spins started along c. All the others leave it out.", "Plain r²SCAN's moments in the antiferromagnetic metals that we tested were about right where the measured ones are large, but 1 to 2 μB too high where those are about 2 μB or less. Plain r²SCAN also gives moments, small or large, to many metals that have no magnetic order."], "caution": "Some of these results are doubtful; see the notes after them.", "structure": {"cell": {"a": 4.919, "c": 19.723}, "sites": [["La", "2a", 0, 0, 0], ["La", "2c", "1/3", "2/3", 0.25], ["Ni", "2b", 0, 0, 0.25], ["Ni", "2d", "1/3", "2/3", 0.75], ["Ni", "4f", "1/3", "2/3", 0.5451], ["Ni", "12k", 0.1665, 0.333, 0.6472], ["Sn", "4f", "1/3", "2/3", 0.0875]], "relaxed_in": "r²SCAN", "starting_structure": "a calculated one from the Materials Project"}, "values": {"magnetic_order": "antiferromagnetic", "kind_of_order_is_decided_in_this_method": false, "net_moment_μB_per_formula_unit": 0.0, "site_moments_μB": {"La2": [0.05, -0.05], "Ni1": [0.36, -0.36], "Ni2": [0.51, -0.51], "Ni3": [0.2, -0.2], "Ni4": [0.37, -0.37]}, "with_spin_orbit": {"sizes_of_spin_moments_μB": {"Ni": {"from": 0.19, "to": 0.52}}}, "without_it_on_the_same_k_points": {"sizes_of_spin_moments_μB": {"Ni": {"from": 0.2, "to": 0.52}}}, "list_of_orders": [{"order": "the ground state's order (spins opposed in none of the Ni1–Ni2 pairs at 2.84 Å, all of the Ni3–Ni3 pairs at 3.35 Å, none of the Ni4–Ni4 pairs at 4.26 Å and all at 5.98 Å)", "energy_meV_per_magnetic_atom": -1.4}, {"order": "parallel spins (0.4 μB on only 4/5 of the Ni)", "energy_meV_per_magnetic_atom": 0}, {"order": "parallel spins (0.2 to 0.5 μB on only half of the Ni)", "energy_meV_per_magnetic_atom": 4.3}]}, "ground_state": {"method": "r²SCAN", "program": "dft", "energy_above_hull_meV_per_atom": 23}, "notes_on_the_results": {"notes": ["By their coarse meshes of k-points, the list's energies can be several meV off.", "The magnetic order is undecided, since the lowest states are too close to rank with confidence. One of them has a net moment of 1.2 μB per formula unit, and the values are for another. Spins are parallel out to 5.88 Å, and opposed in all of the Ni4–Ni4 pairs at 5.98 Å and in none at 6.38 Å. That leaves out the Ni atoms with smaller moments. The spins form (001) layers 2.0 to 5.8 Å apart, three up and three down.", "This is the lowest state found from 82 collinear starts. The list's distances and energies, per magnetic atom, are from rougher runs with fewer k-points, on the structure relaxed from parallel spins. With the full k-points, and relaxed only where that promised a gain, this state lies 1.5 meV per magnetic atom below parallel spins. Relaxing this order promised next to no gain, so its structure is the one to which the parallel start relaxed. The list leaves out further states, from +8.7 up. The atoms that count as magnetic here are 4/5 of the Ni."]}}